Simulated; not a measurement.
{"formula": "Mg2RuIn", "space_group": "Immm", "property": "Mössbauer parameters", "of": {"nucleus": "99Ru"}, "method": {"name": "r²SCAN", "program": "our DFT code", "known_error": "In our tests its isomer shifts missed 11 measured ones by 0.06 mm/s on average, of a range of 1.9."}, "notes": ["The parameters are for atoms at rest. Velocities are for the γ ray of 89.4 keV. The coupling is eQVzz, for the excited level's tabulated quadrupole moment Q of +231 mb (Stone, IAEA, INDC(NDS)-0833, 2021).", "The isomer shift is against Ru metal, from the density at the nucleus by a straight line that is fitted to the measured shifts of 11 sites. Four of those are complex ions, which we calculated in salts of our own choice. We haven't compared this nucleus's calculated couplings with measured ones.", "Spin–orbit coupling is left out, which can move the gradients at and beside In. In our tests it moved some heavy elements' by next to nothing, and Bi's in Bi₂Se₃ by over half."], "values": {"sites": {"Ru": {"isomer_shift_mm_per_s": -0.66, "quadrupole_coupling_mm_per_s": -0.26, "Vzz_1e21_V_per_m2": -3.41, "asymmetry": 0.55, "Vzz_axis": "along c"}}}, "structure": {"cell": {"a": 3.347, "b": 4.524, "c": 9.404}, "sites": [["Mg", "4i", 0, 0, 0.2254], ["Ru", "2b", 0, 0.5, 0.5], ["In", "2d", 0.5, 0, 0.5]], "relaxed_in": "r²SCAN", "starting_structure": "a calculated one from the Alexandria database"}, "ground_state": {"method": "r²SCAN", "program": "our DFT code", "energy_above_hull_meV_per_atom": 48, "magnetic_order": "none"}, "repeats": [{"of": "a Mössbauer calculation", "report": ["Mössbauer parameters of ⁹⁹Ru, by VASP in r²SCAN, for the crystal at rest and without moments. Every atom is held where it was in our DFT code's calculation of the quadrupole splitting.", "Ru: quadrupole coupling eQVzz −0.25 mm/s, from Vzz = −3.29 along c and η = 0.35.", "Vzz is in 10²¹ V/m², and the coupling is for Q = +231 mb, which is the excited level's.", "Spin–orbit coupling is left out, which can move the gradients at and beside In.", "By ABINIT in r²SCAN, with every atom held where it was in our DFT code's calculation, the isomer shift of ⁹⁹Ru is −0.67 mm/s at Ru. ABINIT freezes the core electrons, so it has a straight-line calibration of its own, which misses 11 measured sites by 0.06 mm/s on average.", "ABINIT's shift is for our DFT code's structure, and comes from a line of its own, fitted to nearly the same measured crystals. The number of sites follows from the structure, which the repeat holds, so it isn't checked."]}], "notes_on_the_results": {"notes": ["By Löwdin's projections, Ru's d orbitals hold 7.92 electrons, and dxy + dx²−y² − (dxz + dyz)/2 − dz² is −0.27, with z along the axis of Vzz. These counts move charge from anions to cations, so they compare only between sites with like neighbours, and to about 0.03 electron. A positive imbalance makes Vzz more positive, but uneven p orbitals, which aren't counted, often outweigh it."]}, "run_times": {"this_property": ["Our DFT code, r²SCAN single point with electric field gradients, 2 runs (4 atoms): 11 s (15,360 k-points) and 18 s (6,000 k-points) on 16 vCPUs.", "Our DFT code, r²SCAN single point (4 atoms, 3,000 k-points): 28 s on 4 vCPUs (Intel Xeon).", "Together these used 9.6 vCPU-minutes."]}}